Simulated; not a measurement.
{"formula": "RbLiSiAs2", "space_group": "C2/m", "property": "orbital make-up of the electronic states", "method": {"name": "r²SCAN+rVV10, with Löwdin's projections of the states", "program": "our DFT code", "known_error": "In our tests on 61 crystals, our DFT code and VASP agreed within 0.05 eV on a centre and 1 point on a share nine times in ten, but another choice of orbitals often changes a share by 10 to 60% of itself, and typically moves a centre by 0.1 eV, or by 0.3 for an early metal's d and 0.7 for a metal's p."}, "notes": ["Our DFT code projects the states on free atoms' orbitals, made orthogonal by Löwdin's method, and our own script averages over energy, so counts and shares are approximate.", "A shell's centre is the mean energy of the middle 80% of its filled states, over all its element's atoms, and its marks are the means around their 10% and 90% points. Its count includes its share of the bonds, so a formally empty shell has one too.", "Energies are from the valence-band top, and states are counted down to −17 eV. A shell may have gaps between its marks, so its centre is a mean and needn't be a level. Weight in a distant band can pull a mark far out, and the centre too.", "The shares of the highest filled and the lowest empty state are means over any states that are degenerate with them. Those within 0.3 eV can differ, since a flatter band nearby can outweigh that state.", "The rest of the states lies in shells that aren't named, such as most elements' outer s, or in no orbital, as between the atoms. At the lowest empty state it is so large that the named shells are a poor description. Most metals' empty p shells aren't projected on, so their neighbours' counts and shares take in part of that weight.", "These states are calculated without spin–orbit coupling, which would split Rb 4p."], "caution": "The crystal's structure or ground state is in some doubt; see the notes after the results.", "values": {"filled_shells": {"Rb 4p": {"electrons_per_atom": 6.0, "centre_eV": -12.36, "lower_mark_eV": -12.7, "upper_mark_eV": -12.0}, "Si 3p": {"electrons_per_atom": 2.5, "centre_eV": null, "lower_mark_eV": null, "upper_mark_eV": -2.7}, "As 4s": {"electrons_per_atom": 1.6, "centre_eV": -10.83, "lower_mark_eV": -13.1, "upper_mark_eV": -5.6}, "As 4p": {"electrons_per_atom": 4.1, "centre_eV": -2.78, "lower_mark_eV": -6.2, "upper_mark_eV": -1.1}}, "shares_within_0.3_eV_of_the_valence_band_top_percent": {"As 4p": 95, "Si 3p": 1, "the rest": 5}, "shares_within_0.3_eV_of_the_conduction_band_bottom_percent": {"As 4p": 26, "Si 3p": 23, "As 4s": 15, "the rest": 37}, "shares_of_the_highest_filled_state_percent": {"As 4p": 96, "the rest": 4}, "shares_of_the_lowest_empty_state_percent": {"As 4s": 21, "As 4p": 21, "Si 3p": 16, "the rest": 42}}, "structure": {"cell": {"a": 13.378, "b": 3.913, "c": 10.514, "beta": 119.43}, "sites": [["Rb", "4i", 0.1745, 0, 0.1352], ["Li", "4i", 0.346, 0, 0.5733], ["Si", "4i", 0.0241, 0, 0.6619], ["As", "4i", 0.1494, 0, 0.5658], ["As", "4i", 0.4591, 0, 0.1892]], "relaxed_in": "r²SCAN+rVV10", "starting_structure": "a calculated one from the Alexandria database"}, "ground_state": {"method": "r²SCAN+rVV10", "program": "our DFT code", "energy_above_hull_meV_per_atom": 16, "magnetic_order": "none"}, "notes_on_the_results": {"notes": ["Part of Si 3p lies far down, among the s bands, which pull its lower mark down to −11.5 eV, and can pull its centre too, which comes out at −5.41 eV, so neither is given as a value.", "The highest energy at which Rb 4p holds most of the states is −12.05 eV, with no empty range between that and the next filled states.", "The remaining notes are on the crystal's structure and ground state.", "In r²SCAN+rVV10, a gap as narrow as this crystal's is often half the real one, or less."]}, "run_times": {"this_property": ["Our DFT code, r²SCAN+rVV10 single point with density of states (10 atoms, 8×8×8 k-mesh, 15×15×15 k-mesh for the density of states): 1.9 min on 16 vCPUs (Intel Xeon)."]}}